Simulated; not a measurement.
{"formula": "Sr3CoIrO6", "space_group": "C2/c", "property": "Raman spectrum", "method": {"name": "harmonic modes at Γ, from force constants by displacements in r²SCAN+U", "program": "The DFT code, with our own scripts for the modes and their symmetries", "known_error": "In our tests on 11 magnets with a gap, ten of them with a U, half of 62 measured Raman lines were met within 1.2%, and nine in ten within 3.8%."}, "notes": ["Only a few kinds of bond are examined in naming a mode's motion, so it may also stretch others.", "Scattering by magnons is left out.", "The values leave out spin–orbit coupling.", "The remaining notes are on the crystal's structure and ground state.", "The magnetic orders were compared without spin–orbit coupling, which is strong on Ir, and can change which is lowest.", "r²SCAN+U can choose the wrong magnetic order, or give one to a crystal that really has none.", "With a U, an order of the d orbitals can distort a crystal far more than it really does."], "caution": "The crystal's structure or ground state is in some doubt; see the notes after the results.", "values": {"lines_allowed_by_symmetry": 30, "strongest_line_cm-1": null, "strongest_line_percent_of_area": null, "strongest_line_efficiency_1e-9_per_cm_per_sr": null, "total_efficiency_1e-9_per_cm_per_sr": null, "lines": [{"frequency_cm-1": 70, "symmetry": "Bg", "kinetic_energy_and_motion": "Co 58%, Sr 28%"}, {"frequency_cm-1": 114, "symmetry": "Ag", "kinetic_energy_and_motion": "Sr 55%, Co 40%"}, {"frequency_cm-1": 117, "symmetry": "Bg", "kinetic_energy_and_motion": "Sr 96%"}, {"frequency_cm-1": 124, "symmetry": "Ag", "kinetic_energy_and_motion": "Sr 98%"}, {"frequency_cm-1": 130, "symmetry": "Bg", "kinetic_energy_and_motion": "Sr 89%"}, {"frequency_cm-1": 133, "symmetry": "Ag", "kinetic_energy_and_motion": "Sr 67%, Co 29%"}, {"frequency_cm-1": 157, "symmetry": "Bg", "kinetic_energy_and_motion": "Sr 79%, Co 18%"}, {"frequency_cm-1": 158, "symmetry": "Ag", "kinetic_energy_and_motion": "Sr 80%"}, {"frequency_cm-1": 169, "symmetry": "Bg", "kinetic_energy_and_motion": "Sr 69%, Co 23%"}, {"frequency_cm-1": 179, "symmetry": "Ag", "kinetic_energy_and_motion": "Sr 64%, O 33%"}, {"frequency_cm-1": 185, "symmetry": "Bg", "kinetic_energy_and_motion": "O 83%"}, {"frequency_cm-1": 194, "symmetry": "Bg", "kinetic_energy_and_motion": "Sr 50%, Co 27%, O 23%"}, {"frequency_cm-1": 200, "symmetry": "Ag", "kinetic_energy_and_motion": "O 70%, Sr 30%"}, {"frequency_cm-1": 203, "symmetry": "Bg", "kinetic_energy_and_motion": "Sr 67%, O 26%"}, {"frequency_cm-1": 211, "symmetry": "Bg", "kinetic_energy_and_motion": "O 93%"}, {"frequency_cm-1": 227, "symmetry": "Ag", "kinetic_energy_and_motion": "O 98%"}, {"frequency_cm-1": 255, "symmetry": "Bg", "kinetic_energy_and_motion": "O 70%, Co 27%"}, {"frequency_cm-1": 255, "symmetry": "Ag", "kinetic_energy_and_motion": "O 88%; stretches Co–O"}, {"frequency_cm-1": 306, "symmetry": "Bg", "kinetic_energy_and_motion": "O 97%"}, {"frequency_cm-1": 340, "symmetry": "Ag", "kinetic_energy_and_motion": "O 98%"}, {"frequency_cm-1": 343, "symmetry": "Ag", "kinetic_energy_and_motion": "O 98%"}, {"frequency_cm-1": 347, "symmetry": "Bg", "kinetic_energy_and_motion": "O 83%, Co 17%; stretches Co–O"}, {"frequency_cm-1": 375, "symmetry": "Bg", "kinetic_energy_and_motion": "O 97%"}, {"frequency_cm-1": 436, "symmetry": "Ag", "kinetic_energy_and_motion": "O 100%; stretches Co–O"}, {"frequency_cm-1": 561, "symmetry": "Bg", "kinetic_energy_and_motion": "O 100%; stretches Ir–O"}, {"frequency_cm-1": 574, "symmetry": "Ag", "kinetic_energy_and_motion": "O 100%; stretches Ir–O"}, {"frequency_cm-1": 595, "symmetry": "Bg", "kinetic_energy_and_motion": "O 100%; stretches Ir–O"}, {"frequency_cm-1": 600, "symmetry": "Ag", "kinetic_energy_and_motion": "O 99%; stretches Ir–O"}, {"frequency_cm-1": 626, "symmetry": "Bg", "kinetic_energy_and_motion": "O 100%; stretches Ir–O"}, {"frequency_cm-1": 649, "symmetry": "Ag", "kinetic_energy_and_motion": "O 100%; stretches Ir–O"}], "optical_modes_by_where_symmetry_allows_them": {"Raman": "14Ag + 16Bg", "infrared": "16Au + 17Bu"}}, "structure": {"cell": {"a": 9.39, "b": 9.62, "c": 6.605, "beta": 93.19}, "sites": [["Sr", "4e", 0, 0.113, 0.25], ["Sr", "8f", 0.1822, 0.4308, 0.3826], ["Co", "4e", 0, 0.7436, 0.25], ["Ir", "4c", 0.25, 0.25, 0], ["O", "8f", 0.0564, 0.3453, 0.0289], ["O", "8f", 0.1267, 0.0889, 0.9073], ["O", "8f", 0.2289, 0.3189, 0.7141]], "relaxed_in": "r²SCAN+U (U = 2.3 eV on Co)", "starting_structure": "a calculated one from the Materials Cloud three-dimensional crystals database, as copied in the data set Massive Atomic Diversity"}, "ground_state": {"method": "r²SCAN+U", "program": "dft", "energy_above_hull_meV_per_atom": 0, "magnetic_order": "ferromagnetic", "kind_of_order_is_decided_in_this_method": false}, "notes_on_the_results": {"notes": ["The lines' areas aren't calculated. The DFT code gives a magnet's only in a GGA, and in PBEsol without a U this one has no gap, or almost none.", "A separate calculation of its harmonic spectrum, by frozen waves, found no imaginary mode at its own wavevectors.", "The remaining notes are on the crystal's structure and ground state.", "The crystal's relaxation began in space group R-3c with 22 atoms in the primitive cell, and didn't keep that symmetry.", "The magnetic order is undecided, since the lowest states are too close to rank with confidence.", "The crystal has moments on Ir, which has no U, and in our tests on such compounds the gap in r²SCAN+U was typically a third of HSE06's."]}, "run_times": {"this_property": ["r²SCAN+U finite-difference Γ-point phonons with their ground state (22 atoms, 128 k-points, spin-polarised): 77 min on 16 vCPUs (AMD EPYC).", "PBEsol single point (22 atoms, 32 k-points, spin-polarised): 23 s on 4 vCPUs (AMD EPYC).", "Together these used 21 vCPU-hours."]}}